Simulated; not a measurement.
{"series": "Single impacts of Ar on Si₀.₅Ge₀.₅(100)-(2×1), with one H on each dimer atom, along the normal, aimed at a point 0.1 Å from the highest Si atom", "what_changes": "the impact's energy", "about": "These values are gathered from the members' own records, and the series may have further members that aren't given here. A pair of members is compared in the methods that have both. The methods disagree on it if two put it in opposite orders, each by more than any stated margin, and it's otherwise too close to tell if one is within that margin. Signs are counted likewise. A percentage is null where the mean size is within the margin. Agreement between methods doesn't show that they're right.", "quantities": [{"quantity": "the share of its energy that the projectile takes away, in %", "methods_and_checks": ["Each value is from one trajectory of a neutral atom into a slab at rest, by Born–Oppenheimer dynamics in VASP in the functional that is named. It hasn't been checked against measurements. The periodic cells are small, which can change what leaves and the damage. Such cells were tested against much larger ones with Ar, on a learned potential. Where either cell lost an atom off its top, both lost as many in about 70%. The counts of broken bonds differed by 28% of their mean. Bonds are judged by distance."], "members": [{"member": "25 eV", "note": "In r²SCAN: The Ar is reflected, and keeps 0.55 eV (2.2% of its energy). Nothing else leaves within 465 fs. Once relaxed, atoms of the slab that have moved by over 1 Å: 1 Ge, 2 Si and 2 H (the deepest began 4.0 Å beneath the host's top), of which 1 took a like atom's place. The furthest move is 8.21 Å. Bonds between its remaining atoms that are broken: 4 Ge–Si, 1 Si–H and 1 Si–Si. New ones: 5 Si–Si, 4 Ge–Si and 1 Si–H (1.53 to 2.86 Å). Its own record lists a doubt.", "r²SCAN": 2.2}, {"member": "50 eV", "note": "In r²SCAN: The Ar is reflected, and keeps 0.36 eV (0.7% of its energy). Knocked off the top: H. The impact reaches the slab's back, so the slab wasn't relaxed. Its own record lists a doubt.", "r²SCAN": 0.7}]}, {"quantity": "the projectile's greatest depth beneath the host's highest atom, in Å", "methods_and_checks": ["Each value is from one trajectory of a neutral atom into a slab at rest, by Born–Oppenheimer dynamics in VASP in the functional that is named. It hasn't been checked against measurements."], "members": [{"member": "25 eV", "note": "Its own record lists a doubt.", "r²SCAN": -0.69}, {"member": "50 eV", "note": "Its own record lists a doubt.", "r²SCAN": -0.26}]}, {"quantity": "the greatest kinetic energy of any of the slab's atoms, in eV", "methods_and_checks": ["Each value is from one trajectory of a neutral atom into a slab at rest, by Born–Oppenheimer dynamics in VASP in the functional that is named. It hasn't been checked against measurements."], "members": [{"member": "25 eV", "note": "Its own record lists a doubt.", "r²SCAN": 14.56}, {"member": "50 eV", "note": "Its own record lists a doubt.", "r²SCAN": 34.89}]}, {"quantity": "the potential energy at the step with the greatest force on the projectile, in eV", "methods_and_checks": ["Single points in VASP on structures from one r²SCAN trajectory for each member, counted from the slab at rest and the projectile far away. All the methods share those structures, and what an impact leaves is partly chance, so their agreement doesn't make a jump between members a trend. No such energy has been checked against a measurement."], "members": [{"member": "25 eV", "note": "Its own record lists a doubt.", "r²SCAN": 11.46, "r²SCAN+rVV10": 11.28, "PBEsol": 10.74, "RPBE": 11.89}, {"member": "50 eV", "note": "Its own record lists a doubt.", "r²SCAN": 19.97, "r²SCAN+rVV10": 19.79, "PBEsol": 19.16, "RPBE": 20.48}], "agreement": {"margin": 0.2, "all methods": {"on_each_member's_sign": {"agree": 2, "disagree": 0}, "on_each_pair's_order": {"agree": 1, "disagree": 0}}, "r²SCAN+rVV10 against r²SCAN": {"on_each_member's_sign": {"agree": 2, "disagree": 0}, "on_each_pair's_order": {"agree": 1, "disagree": 0}, "mean_difference": -0.18, "mean_absolute_difference_as_percent_of_the_mean_size": 1.1, "mean_absolute_difference_in_changes_between_members_as_percent_of_their_mean_size": 0.0}, "PBEsol against r²SCAN": {"on_each_member's_sign": {"agree": 2, "disagree": 0}, "on_each_pair's_order": {"agree": 1, "disagree": 0}, "mean_difference": -0.765, "mean_absolute_difference_as_percent_of_the_mean_size": 4.9, "mean_absolute_difference_in_changes_between_members_as_percent_of_their_mean_size": 1.1}, "RPBE against r²SCAN": {"on_each_member's_sign": {"agree": 2, "disagree": 0}, "on_each_pair's_order": {"agree": 1, "disagree": 0}, "mean_difference": 0.47, "mean_absolute_difference_as_percent_of_the_mean_size": 3.0, "mean_absolute_difference_in_changes_between_members_as_percent_of_their_mean_size": 0.9}}}]}